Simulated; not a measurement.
{"formula": "LaBi3Mn4O12", "space_group": "Pm", "property": "spontaneous polarisation and its reversal", "method": {"name": "r²SCAN+U (U = 1.7 eV on Mn), with a search for a non-polar structure from which the Berry phase could be followed, at 0 K", "program": "The DFT code, with our own scripts for that search", "known_error": "The error of these figures isn't known, since our tests against measurement counted no such run."}, "notes": ["References were sought only in the crystal's primitive cell. An antipolar order that needs a larger cell wasn't tried, and could lie far lower, even below the crystal.", "The values leave out spin–orbit coupling.", "The remaining notes are on the crystal's structure and ground state.", "In our tests on oxides, the gap in r²SCAN with a U missed measured ones by 0.5 eV on average, and was about as often too wide as too narrow.", "r²SCAN+U can choose the wrong magnetic order, or give one to a crystal that really has none."], "caution": "Some of these results are doubtful; see the notes after them.", "values": {"spontaneous_polarisation_μC_per_cm2": null, "switching_barrier_upper_bound_meV_per_atom": null, "polar_well_depth_upper_bound_meV_per_atom": null, "ideal_switching_field_upper_bound_MV_per_cm": null}, "structure": {"cell": {"a": 5.452, "b": 7.635, "c": 5.878, "beta": 90.28}, "sites": [["La", "1a", -0.0011, 0, -0.0049], ["Bi", "1a", 0.4787, 0, 0.4999], ["Bi", "1b", 0.4939, 0.5, 0.3665], ["Bi", "1b", 0.9777, 0.5, 0.8662], ["Mn", "2c", 0.4858, 0.252, 0.9324], ["Mn", "2c", 0.9862, 0.2506, 0.4349], ["O", "1a", 0.5635, 0, 0.9087], ["O", "1a", 0.8899, 0, 0.4121], ["O", "1b", 0.0803, 0.5, 0.46], ["O", "1b", 0.3894, 0.5, 0.9672], ["O", "2c", 0.1975, 0.2133, 0.751], ["O", "2c", 0.2724, 0.2048, 0.2533], ["O", "2c", 0.6976, 0.2928, 0.6153], ["O", "2c", 0.7745, 0.2936, 0.1138]], "relaxed_in": "r²SCAN+U (U = 1.7 eV on Mn)", "starting_structure": "a calculated one from the Alexandria database"}, "ground_state": {"method": "r²SCAN+U", "program": "dft", "energy_above_hull_meV_per_atom": 27, "magnetic_order": "ferromagnetic"}, "notes_on_the_results": {"notes": ["No polarisation or barrier is given. The reference is a non-polar structure halfway to the reversed crystal, but it came out with no gap, or one under 0.15 eV, which in a magnet may be a failing of the calculation. Each atom is taken straight to a nearby place of its kind in the reversed copy, so routes on which a group turns far, and most on which layers slide, aren't tried.", "Relaxed with its symmetry held, the reference has space group Cmmm, and came out 64.5 meV per atom above the crystal.", "With its own axes and origin, it has a = 7.689 Å, b = 7.772 Å and c = 7.943 Å, with La at 2a (0, 0, 0), Bi at 2b (0.5, 0, 0), Bi at 2c (0.5, 0, 0.5), Bi at 2d (0, 0, 0.5), Mn at 8m (0.25, 0.25, 0.251), O at 4e (0.25, 0.25, 0), O at 4f (0.25, 0.25, 0.5), O at 8n (0, 0.1906, 0.2542) and O at 8o (0.3087, 0, 0.2477).", "This reference did relax, but we give no depth for the polar well where a calculation on its route failed or is in doubt.", "With a U this crystal's electrons have several states, which weren't searched again in the reference. That could therefore lie lower, so its energy, the well's depth and the field aren't given as values. Where a reference slides back into the crystal, it is relaxed again from a symmetric filling of the orbitals, which can leave it tens of meV per atom too high.", "The remaining notes are on the crystal's structure and ground state.", "The gap depends on the magnetic order: on the k-points of the final runs in r²SCAN+U, an order with opposed spins at +11.2 meV per Mn has a gap about 1.0 eV wider than the given order's."]}, "run_times": {"this_property": ["r²SCAN+U relaxation, 3 runs (20 atoms, spin-polarised): from 46 s (72 k-points, 8 steps) to 2.3 min (400 k-points, 6 steps) on 16 vCPUs (AMD EPYC), summing to 5.3 min."]}}